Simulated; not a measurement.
{"formula": "Nb2BeB", "space_group": "Amm2", "property": "electric field gradients and quadrupole couplings", "method": {"name": "r²SCAN", "program": "dft", "known_error": "In our tests on 74 crystals, 83 quadrupole couplings of various elements lay typically 10% from the measured ones, and within 25% four times in five, though small ones can be far off."}, "notes": ["The gradients are for atoms at rest. Vzz is the tensor's principal value of largest size. A coupling is the size of eQVzz/h, for the isotope's tabulated quadrupole moment Q (Stone, IAEA, INDC(NDS)-0833, 2021). A site's number counts its element's sites in the structure's order."], "caution": "Some of these results are doubtful; see the notes after them.", "structure": {"cell": {"a": 3.284, "b": 3.334, "c": 8.943}, "sites": [["Nb", "2a", 0, 0, 0], ["Nb", "2b", 0.5, 0, 0.2922], ["Be", "2a", 0, 0, 0.7064], ["B", "2b", 0.5, 0, 0.5796]], "relaxed_in": "r²SCAN", "starting_structure": "a guess, made by putting other elements into another crystal's structure, and relaxing or resizing it with learned potentials"}, "values": {"sites": {"Nb1": {"Vzz_1e21_V_per_m2": -3.48, "asymmetry": 0.23, "isotope": "93Nb", "quadrupole_coupling_size_MHz": 26.9, "highest_NQR_line_MHz": 4.47}, "Nb2": {"Vzz_1e21_V_per_m2": -3.23, "asymmetry": 0.04, "isotope": "93Nb", "quadrupole_coupling_size_MHz": 25.0, "highest_NQR_line_MHz": 4.16}, "Be": {"Vzz_1e21_V_per_m2": 0.09, "asymmetry": 0.84, "isotope": "9Be", "quadrupole_coupling_size_MHz": 0.11, "highest_NQR_line_MHz": 0.061}, "B": {"Vzz_1e21_V_per_m2": -0.03}}}, "ground_state": {"method": "r²SCAN", "program": "dft", "energy_above_hull_meV_per_atom": 0, "magnetic_order": "none"}, "notes_on_the_results": {"notes": ["By Löwdin's projections, B's p orbital along the axis of Vzz holds 0.91 electrons, and the two across it 0.87 each on average. These counts move charge from anions to cations, so they compare only between sites with like neighbours, and to about 0.03 electron. In our tests an imbalance of under 0.2 electron followed the gradient poorly.", "At Nb1, Nb2 and Be, a coarser mesh of k-points may change the gradient by up to a quarter, or by 0.04 × 10²¹ V/m² where it is small.", "At B the asymmetry comes out as 0.56, with Vzz along c, and 11B's coupling and highest NQR line as 0.027 and 0.014 MHz. Only Vzz is given as a value, and it shows only that the gradient is near zero, since in a metal so small a one may be mostly the k-mesh's noise.", "Where the asymmetry is near 1, Vzz's sign and axis say little."]}, "run_times": {"this_property": ["r²SCAN single point with electric field gradients, 2 runs (4 atoms): 13 s (7,776 k-points) and 30 s (21,168 k-points) on 16 vCPUs (Intel Xeon).", "r²SCAN single point (4 atoms, 4,160 k-points): 31 s on 4 vCPUs (Intel Xeon).", "Together these used 14 vCPU-minutes."]}}